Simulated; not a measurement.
{"title": "Surface group's replacement, on α-cristobalite SiO₂(101) with 4.9 single silanols per nm²: aniline replaces a surface OH with NHPh, releasing H₂O", "sort": "surface group's replacement", "process": "Steps of this sort occur in a surface's treatment before or during atomic layer deposition. These molecules and this surface are one of many combinations that were calculated for comparison, and need not be a working process.", "equation": "OH* + aniline → NHPh* + H₂O", "notation": "A star marks what is bound to the surface.", "surface": "α-cristobalite SiO₂(101) with 4.9 single silanols per nm²", "molecules": ["aniline", "H₂O, water"], "series": [{"series": "on several surfaces: aniline replaces a surface OH with NHPh, releasing H₂O", "what_changes": "the surface", "here": "α-cristobalite SiO₂(101) with 4.9 single silanols per nm²"}, {"series": "on α-cristobalite SiO₂(101) with 4.9 single silanols per nm²: HY replaces a surface OH with Y, releasing H₂O", "what_changes": "the molecule HY", "here": "aniline"}], "method": {"slab": "The slab was cut from the bulk crystal, with two sheets of tetrahedra. Its lowest layers are held at the bulk's places, and their cut bonds are capped with H. Its top was annealed with the learned potential PET-MAD-S 1.6, and r²SCAN+rVV10 then chose among several forms. The cell has r²SCAN+rVV10's own lattice constants. For this record DFT relaxed all but the 40 held atoms of the slab's 112 (Si₃₂H₁₆O₆₄), in a periodic cell of 12.86 by 12.86 Å at 99° (1.63 nm²) that is 25 Å high.", "dft": "Plane-wave PAW DFT in our DFT code, with a cutoff of 540 eV (around which the plane waves fade out), the Γ point alone, Gaussian smearing of 0.01 eV and a dipole correction. Each gas is one molecule in a box, at the same cutoff. Structures were converged on r²SCAN+rVV10's own forces, to 0.03 eV/Å unless a doubt says otherwise, by our optimiser, in which a learned potential only chooses the next point. Each energy is then a single point with a search for lower electronic states, magnetic ones included. The values in HSE06-D3(BJ), rev-vdW-DF2, RPBE and ωB97M-V are such single points on r²SCAN+rVV10's structures, and not those methods' own minima or saddles. RPBE has no dispersion term, so can put a state that dispersion binds, as it does a large adsorbed molecule, far too high.", "search": "Paths were searched with the potential PET-MAD (PET-MAD-S 1.6, learned from r²SCAN without spin), with D3(BJ) added. From 4 choices of reacting atoms it relaxed 224 poses with the bonds half made, tried to climb from 32 of them to saddles, and drove the bonds from 20 other starts, and found 41 paths, repeats included. The choices were of these sorts: in place of an OH bonded to one Si, with the molecule's hydrogen going straight to the OH; in place of an OH bonded to one Si, with the molecule's proton passed on by an OH bonded to one Si. A second learned potential made 172 further searches for saddles and relaxed 200 poses of the adsorbed gas. The path that is given began as the second potential's proposal. 5 of the lowest paths were then tried in DFT. The record gives one that runs downhill from the gas if there is one, and otherwise the lowest, preferring those without side reactions. Each saddle has a negative curvature in DFT, and was followed down on both sides. A lower path, or another reaction altogether, may exist. Any barrier between the gas and the path's start wasn't searched for in DFT.", "clusters": "A value “on a cluster” is the slab's in ωB97M-V, plus the named method's less ωB97M-V's on C6H11NO4Si, which is cut from each structure around the reacting atoms, with H on its 3 cut bonds. A gas is its own cluster. Those runs are our DFT code's, all-electron and scalar-relativistic, with the functionals in x2c-TZVPPall with added diffuse functions, and with no counterpoise correction. CCSD(T) is on restricted Hartree–Fock orbitals, with a frozen core and frozen natural orbitals, in x2c-TZVPPall, and MP2 adds the step to x2c-QZVPPall with diffuse functions, without extrapolating. Whatever the cluster leaves out, such as most of a molecule's binding by dispersion, stays the hybrid's. As a test of the cut, the change from r²SCAN+rVV10 to ωB97M-V in the barrier differs by 0.00 eV between cluster and slab, or 0% of that value.", "zero_point_terms": "They are harmonic, from the vibrations of 20 atoms at and around the reacting bonds, with all the others held. Each is for r²SCAN+rVV10's own states, and needn't suit a method whose value is between others.", "warnings": "The optimiser's points go through the program's interface for dynamics, which can warn of a trajectory's energy whenever the search jumps to an unrelated structure. A real change of electronic state at a given structure shows against its single point, and is then listed as a doubt."}, "known_errors": ["This sort of step hasn't been checked against measurements. Where 17 of our saddles' energies from the gas were set against experiments, mostly for small molecules on silicon and metals, r²SCAN+rVV10 was off by 0.38 eV on average (70% of their mean size), and too low in 16. On the same structures the error was 0.30 eV (55%) in rev-vdW-DF2, 0.28 eV (51%) in RPBE.", "In 97 random steps of this kind, searched with one potential, a second search with twice the tries found a path more than 0.1 eV lower, or one with no barrier, in 16, where barriers averaged 0.9 eV. Three slower ones hadn't ended, and neither search can find a mechanism that wasn't among its routes.", "On our structures, mostly of non-metals, VASP's single points repeated 133 of r²SCAN+rVV10's barriers to 0.008 eV on average (1% of their mean size), and 159 reaction energies to 0.012 eV (1%). A finer k-mesh moved such values by under 0.01 eV on average (under 1%), and by 0.17 eV at most.", "Energies are electronic ones, extrapolated to no smearing, with no zero-point, thermal or entropy terms and no spin–orbit coupling. They hold for this slab and coverage, and the slab's size wasn't varied for this case."], "reacting_bonds": {"site_and_mechanism": "in place of an OH bonded to one Si, with the molecule's hydrogen going straight to the OH", "bonds_to_form": ["H120–O105", "Si81–N113"], "bonds_to_break": ["N113–H120", "Si81–O105"]}, "outcome": "Two saddles were found on the path.", "values": [{"quantity": "barrier", "definition": "The energy of saddle 2 less that of the adsorbed complex. It's the path's largest rise from a minimum to a later saddle. The path itself starts 0.10 eV above the latter, and no barrier between those two was calculated. In CCSD(T) on a cluster, HSE06-D3(BJ), RPBE and ωB97M-V, another of the path's saddles or minima gives a larger value, which is the one given.", "eV": {"r²SCAN+rVV10": 1.78, "CCSD(T) on a cluster": 1.9, "HSE06-D3(BJ)": 1.79, "rev-vdW-DF2": 1.75, "RPBE": 2.06, "ωB97M-V": 1.83}, "agreement": "The slab's 4 methods with dispersion span 0.08 eV, or 4% of r²SCAN+rVV10's value.", "zero_point_term_to_add_eV": {"r²SCAN+rVV10": -0.01}}, {"quantity": "saddle's energy from the gas", "definition": "The energy of saddle 2 less that of the reactants apart. It's negative where the saddle lies below the gas's level. In CCSD(T) on a cluster, HSE06-D3(BJ), RPBE and ωB97M-V, another of the path's saddles or minima gives a larger value, which is the one given.", "eV": {"r²SCAN+rVV10": 0.97, "CCSD(T) on a cluster": 1.09, "HSE06-D3(BJ)": 0.91, "rev-vdW-DF2": 1.0, "RPBE": 1.92, "ωB97M-V": 1.03}, "agreement": "The slab's 4 methods with dispersion agree on the sign, and span 0.12 eV, or 12% of r²SCAN+rVV10's value. RPBE, without dispersion, has the same sign as r²SCAN+rVV10.", "zero_point_term_to_add_eV": {"r²SCAN+rVV10": 0.05}}, {"quantity": "reverse barrier", "definition": "The energy of saddle 2 less that of the path's end. It's the largest such rise on the way back from the path's end. In CCSD(T) on a cluster, HSE06-D3(BJ), RPBE and ωB97M-V, another of the path's saddles or minima gives a larger value, which is the one given.", "eV": {"r²SCAN+rVV10": 0.99, "CCSD(T) on a cluster": 1.16, "HSE06-D3(BJ)": 1.11, "rev-vdW-DF2": 1.01, "RPBE": 1.32, "ωB97M-V": 1.07}, "agreement": "The slab's 4 methods with dispersion span 0.12 eV, or 12% of r²SCAN+rVV10's value.", "zero_point_term_to_add_eV": {"r²SCAN+rVV10": 0.0}}, {"quantity": "adsorption energy", "definition": "The energy of the adsorbed complex less that of the reactants apart. It's negative where the gas binds, before it reacts. Only places near the reacting sites were searched.", "eV": {"r²SCAN+rVV10": -0.8, "CCSD(T) on a cluster": -0.82, "HSE06-D3(BJ)": -0.88, "rev-vdW-DF2": -0.75, "RPBE": -0.14, "ωB97M-V": -0.81}, "agreement": "The slab's 4 methods with dispersion agree on the sign, and span 0.13 eV, or 16% of r²SCAN+rVV10's value. RPBE, without dispersion, has the same sign as r²SCAN+rVV10.", "zero_point_term_to_add_eV": {"r²SCAN+rVV10": 0.06}}, {"quantity": "reaction energy", "definition": "The energy of the products apart less that of the reactants apart. It's negative where the step releases energy. The surface after was relaxed from this path's end, and may not be in its lowest form.", "eV": {"r²SCAN+rVV10": 0.25, "CCSD(T) on a cluster": 0.18, "HSE06-D3(BJ)": 0.12, "rev-vdW-DF2": 0.24, "RPBE": 0.61, "ωB97M-V": 0.19}, "agreement": "The slab's 4 methods with dispersion agree on the sign, and span 0.13 eV, or 52% of r²SCAN+rVV10's value. RPBE, without dispersion, has the same sign as r²SCAN+rVV10.", "zero_point_term_to_add_eV": {"r²SCAN+rVV10": -0.06}}, {"quantity": "reaction energy to the lowest product found", "definition": "The same equation's energy, to the lowest product of a separate search over sites and conformers, which a learned potential proposed and DFT relaxed. No path to that product was calculated. This case's series take this value. Its route or site, before it relaxed: in place of an OH bonded to one Si, with the molecule's hydrogen going straight to the OH. In it Si81 is bonded to O85, O78, O57 and N113; N113 is bonded to H121, C114 and Si81.", "eV": {"r²SCAN+rVV10": 0.17, "HSE06-D3(BJ)": 0.05, "rev-vdW-DF2": 0.16, "RPBE": 0.59, "ωB97M-V": 0.12}, "agreement": "The slab's 4 methods with dispersion agree on the sign, and span 0.12 eV, or 71% of r²SCAN+rVV10's value. RPBE, without dispersion, has the same sign as r²SCAN+rVV10."}, {"quantity": "reaction energy before anything leaves", "definition": "The energy of the path's end less that of the reactants apart.", "eV": {"r²SCAN+rVV10": -0.02, "CCSD(T) on a cluster": -0.07, "HSE06-D3(BJ)": -0.19, "rev-vdW-DF2": -0.01, "RPBE": 0.6, "ωB97M-V": -0.05}, "agreement": "The slab's 4 methods with dispersion agree on the sign, and span 0.18 eV.", "zero_point_term_to_add_eV": {"r²SCAN+rVV10": 0.05}}, {"quantity": "desorption energy of what leaves", "definition": "The energy of the products apart less that of the path's end. It includes the surface's relaxation afterwards, and no barrier to it was searched for.", "eV": {"r²SCAN+rVV10": 0.27, "CCSD(T) on a cluster": 0.25, "HSE06-D3(BJ)": 0.31, "rev-vdW-DF2": 0.26, "RPBE": 0.01, "ωB97M-V": 0.24}, "agreement": "The slab's 4 methods with dispersion agree on the sign, and span 0.07 eV, or 26% of r²SCAN+rVV10's value.", "zero_point_term_to_add_eV": {"r²SCAN+rVV10": -0.11}}], "rate_constants": {"about": "log₁₀ of rates in s⁻¹ over one saddle at one site, by harmonic transition-state theory. Each takes its method's energies, and r²SCAN+rVV10's quantum vibrations of the atoms that the zero-point terms cover, with those under 50 cm⁻¹ raised to that. The spread is that of the methods with dispersion. It isn't the whole error, since tunnelling, other paths, anharmonic motion and the other atoms' entropy are left out. None is given where a barrier is too low for the theory, or from a molecule that the method binds by under 3kT. They haven't been checked against measurements, and aren't rates of growth or etching.", "tables": [{"of": "From the gas over saddle 2. It's for a free site and an ideal gas at 1 Torr, and holds while adsorbed molecules mostly desorb again. None is given where they would mostly fill the site. In CCSD(T) on a cluster, RPBE and ωB97M-V another saddle or minimum gives a larger rise, so there the step is probably slower.", "rates": [{"celsius": 100, "log10_per_second": {"r²SCAN+rVV10": -14.6, "CCSD(T) on a cluster": -15.1, "HSE06-D3(BJ)": -13.5, "rev-vdW-DF2": -15.0, "RPBE": -25.9, "ωB97M-V": -14.3}, "spread_in_decades": 1.6}, {"celsius": 200, "log10_per_second": {"r²SCAN+rVV10": -11.6, "CCSD(T) on a cluster": -12.0, "HSE06-D3(BJ)": -10.8, "rev-vdW-DF2": -11.9, "RPBE": -20.5, "ωB97M-V": -11.4}, "spread_in_decades": 1.2}, {"celsius": 300, "log10_per_second": {"r²SCAN+rVV10": -9.6, "CCSD(T) on a cluster": -10.0, "HSE06-D3(BJ)": -8.9, "rev-vdW-DF2": -9.9, "RPBE": -17.0, "ωB97M-V": -9.5}, "spread_in_decades": 1.1}, {"celsius": 400, "log10_per_second": {"r²SCAN+rVV10": -8.2, "CCSD(T) on a cluster": -8.5, "HSE06-D3(BJ)": -7.6, "rev-vdW-DF2": -8.4, "RPBE": -14.5, "ωB97M-V": -8.1}, "spread_in_decades": 0.9}]}, {"of": "From the adsorbed complex over saddle 2. The molecule can desorb instead, so this doesn't rank gases by how readily they react. In CCSD(T) on a cluster, RPBE and ωB97M-V another saddle or minimum gives a larger rise, so there the step is probably slower.", "rates": [{"celsius": 100, "log10_per_second": {"r²SCAN+rVV10": -11.7, "CCSD(T) on a cluster": -12.4, "HSE06-D3(BJ)": -11.6, "rev-vdW-DF2": -11.3, "RPBE": null, "ωB97M-V": -11.5}, "spread_in_decades": 1.1}, {"celsius": 200, "log10_per_second": {"r²SCAN+rVV10": -6.6, "CCSD(T) on a cluster": -7.2, "HSE06-D3(BJ)": -6.6, "rev-vdW-DF2": -6.3, "RPBE": null, "ωB97M-V": -6.5}, "spread_in_decades": 0.9}, {"celsius": 300, "log10_per_second": {"r²SCAN+rVV10": -3.4, "CCSD(T) on a cluster": -3.8, "HSE06-D3(BJ)": -3.3, "rev-vdW-DF2": -3.1, "RPBE": null, "ωB97M-V": -3.2}, "spread_in_decades": 0.7}, {"celsius": 400, "log10_per_second": {"r²SCAN+rVV10": -1.1, "CCSD(T) on a cluster": -1.4, "HSE06-D3(BJ)": -1.0, "rev-vdW-DF2": -0.8, "RPBE": null, "ωB97M-V": -0.9}, "spread_in_decades": 0.6}]}, {"of": "Backwards from the path's end over saddle 2. The molecule can desorb instead, so this doesn't rank gases by how readily they react. In CCSD(T) on a cluster, RPBE and ωB97M-V another saddle or minimum gives a larger rise, so there the step is probably slower.", "rates": [{"celsius": 100, "log10_per_second": {"r²SCAN+rVV10": -1.0, "CCSD(T) on a cluster": -2.3, "HSE06-D3(BJ)": -2.3, "rev-vdW-DF2": -1.3, "RPBE": null, "ωB97M-V": -1.2}, "spread_in_decades": 1.3}, {"celsius": 200, "log10_per_second": {"r²SCAN+rVV10": 1.9, "CCSD(T) on a cluster": 0.8, "HSE06-D3(BJ)": 0.8, "rev-vdW-DF2": 1.6, "RPBE": null, "ωB97M-V": 1.7}, "spread_in_decades": 1.1}, {"celsius": 300, "log10_per_second": {"r²SCAN+rVV10": 3.7, "CCSD(T) on a cluster": null, "HSE06-D3(BJ)": 2.9, "rev-vdW-DF2": null, "RPBE": null, "ωB97M-V": null}}, {"celsius": 400, "log10_per_second": {"r²SCAN+rVV10": null, "CCSD(T) on a cluster": null, "HSE06-D3(BJ)": 4.3, "rev-vdW-DF2": null, "RPBE": null, "ωB97M-V": null}}]}]}, "states": {"about": "All of these are r²SCAN+rVV10's, unless a key names another method. An atom's number is its place in the cell, and a bonded neighbour is any atom within about 1.3 times the sum of the covalent radii, which at a saddle can be a mere contact. Energies count from the surface before the step, with any arriving gas far away. An imaginary wavenumber is from DFT's curvature along a direction that the optimiser's model gave, so its size is a lower limit. Stiff vibrations are the harmonic ones above 1300 cm⁻¹, of the atoms around the reacting bonds alone. A slab's gap and edges are those of the whole thin slab at its k-points, surface states and underside included, so they aren't the material's own. Where a molecule has no bound empty level, its LUMO is a state of its box. The dipole is the whole cell's, and is positive where its positive end is on top.", "in_order": [{"state": "the surface before the step", "is": "a minimum", "lengths_Å": {"Si81–O105": 1.63}, "stiff_vibrations_per_cm": [3805], "bonded_neighbours_Å": {"Si81": "O85 1.62, O78 1.62, O57 1.62, O105 1.63", "O105": "H109 0.96, Si81 1.63"}, "bader_charges_e": {"Si81": 3.35, "O105": -1.45}, "gap_eV": {"r²SCAN+rVV10": 6.72, "HSE06-D3(BJ)": 7.77}, "band_edges_from_the_vacuum_eV": {"r²SCAN+rVV10": {"highest_filled": -8.31, "lowest_empty": -1.59}, "HSE06-D3(BJ)": {"highest_filled": -9.17, "lowest_empty": -1.4}}, "dipole_e_Å": -0.08}, {"state": "the arriving gas", "is": "a molecule of C₆H₇N", "lengths_Å": {"N113–H120": 1.01}, "bonded_neighbours_Å": {"N113": "H121 1.01, H120 1.01, C114 1.39", "H120": "N113 1.01"}, "bader_charges_e": {"N113": -1.15, "H120": 0.39}, "homo_lumo_gap_eV": {"r²SCAN+rVV10": 4.29, "HSE06-D3(BJ)": 5.05}}, {"state": "the adsorbed complex", "is": "a minimum off the path, the lowest that was found with the gas whole, which may lie at another site", "energy_eV": -0.8, "lengths_Å": {"N113–H120": 1.01, "N113–H102": 1.81, "C117–H101": 2.24}, "bonded_neighbours_Å": {"H101": "O97 0.97", "H102": "O98 0.99", "N113": "H120 1.01, H121 1.01, C114 1.41", "C117": "H124 1.08, C118 1.39, C116 1.39", "H120": "N113 1.01"}, "bader_charges_e": {"H101": 0.61, "H102": 0.63, "N113": -1.13, "C117": -0.05, "H120": 0.39, "sum over the atoms from the gas": 0.1}, "gap_eV": {"r²SCAN+rVV10": 4.59, "HSE06-D3(BJ)": 5.4}, "dipole_e_Å": 0.54}, {"state": "the path's start", "is": "a minimum", "energy_eV": -0.7, "lengths_Å": {"H120–O105": 2.19, "Si81–N113": 3.56, "N113–H120": 1.01, "Si81–O105": 1.63}}, {"state": "saddle 1", "is": "a saddle", "energy_eV": 0.96, "lengths_Å": {"H120–O105": 1.07, "Si81–N113": 1.95, "N113–H120": 1.51, "Si81–O105": 1.78}, "angles_deg": {"N113–H120–O105": 121, "Si81–O105–H120": 91, "H120–N113–Si81": 73, "O105–Si81–N113": 74}, "imaginary_wavenumber_per_cm": 793, "bonded_neighbours_Å": {"Si81": "O85 1.64, O78 1.64, O57 1.70, O105 1.78, N113 1.95", "O105": "H109 0.99, H120 1.07, Si81 1.78", "N113": "H121 1.01, C114 1.40, Si81 1.95", "H120": "O105 1.07"}, "bader_charges_e": {"Si81": 3.34, "O105": -1.41, "N113": -1.41, "H120": 0.63}, "gap_eV": {"r²SCAN+rVV10": 4.24, "HSE06-D3(BJ)": 4.82}, "dipole_e_Å": 0.33}, {"state": "intermediate 1", "is": "a minimum", "energy_eV": 0.74, "lengths_Å": {"H120–O105": 0.97, "Si81–N113": 1.84, "N113–H120": 2.21, "Si81–O105": 1.85}}, {"state": "saddle 2", "is": "a saddle", "energy_eV": 0.97, "lengths_Å": {"H120–O105": 0.96, "Si81–N113": 1.78, "N113–H120": 2.16, "Si81–O105": 2.4}, "angles_deg": {"N113–H120–O105": 102, "Si81–O105–H120": 94, "H120–N113–Si81": 84, "O105–Si81–N113": 73}, "imaginary_wavenumber_per_cm": 110, "bonded_neighbours_Å": {"Si81": "O85 1.62, O78 1.64, O57 1.66, N113 1.78", "O105": "H120 0.96, H109 0.98", "N113": "H121 1.01, C114 1.40, Si81 1.78", "H120": "O105 0.96"}, "bader_charges_e": {"Si81": 3.31, "O105": -1.22, "N113": -1.52, "H120": 0.59}, "gap_eV": {"r²SCAN+rVV10": 4.09, "HSE06-D3(BJ)": 4.84}, "dipole_e_Å": 0.33}, {"state": "the path's end", "is": "a minimum", "energy_eV": -0.02, "lengths_Å": {"H120–O105": 1.0, "Si81–N113": 1.75, "N113–H120": 1.76, "Si81–O105": 3.85}, "bonded_neighbours_Å": {"Si81": "O85 1.61, O57 1.61, O78 1.62, N113 1.75", "O105": "H109 0.96, H120 1.00", "N113": "H121 1.02, C114 1.44, Si81 1.75", "H120": "O105 1.00"}, "bader_charges_e": {"Si81": 3.32, "O105": -1.22, "N113": -1.52, "H120": 0.62}, "gap_eV": {"r²SCAN+rVV10": 4.94, "HSE06-D3(BJ)": 5.69}, "dipole_e_Å": 0.5}, {"state": "the surface after the step", "is": "a minimum", "lengths_Å": {"Si81–N113": 1.71}, "bonded_neighbours_Å": {"Si81": "O85 1.62, O57 1.62, O78 1.62, N113 1.71", "N113": "H121 1.01, C114 1.40, Si81 1.71"}, "bader_charges_e": {"Si81": 3.33, "N113": -1.6}, "gap_eV": {"r²SCAN+rVV10": 4.21, "HSE06-D3(BJ)": 4.85}, "band_edges_from_the_vacuum_eV": {"r²SCAN+rVV10": {"highest_filled": -5.59, "lowest_empty": -1.39}, "HSE06-D3(BJ)": {"highest_filled": -6.05, "lowest_empty": -1.2}}, "dipole_e_Å": 0.09}, {"state": "the leaving gas", "is": "a molecule of H₂O", "lengths_Å": {"H120–O105": 0.96}, "stiff_vibrations_per_cm": [1642, 3810, 3913], "bonded_neighbours_Å": {"O105": "H109 0.96, H120 0.96", "H120": "O105 0.96"}, "bader_charges_e": {"O105": -1.13, "H120": 0.57}, "homo_lumo_gap_eV": {"r²SCAN+rVV10": 7.22, "HSE06-D3(BJ)": 7.97}}]}, "structures": {"about": "Positions in Å of the reacting groups and the atoms that hold them, with the vacuum along +z. The slab is periodic in its plane, so two bonded atoms may be printed a cell apart. The minima and saddles are r²SCAN+rVV10's.", "the path's start": "O57 5.24 11.03 11.69; O78 3.75 13.06 12.39; Si81 5.08 12.22 12.78; O85 6.37 13.19 12.81; O105 4.94 11.66 14.30; H109 4.25 11.01 14.46; N113 5.26 14.52 15.49; C114 6.55 14.68 15.90; C115 7.01 15.93 16.37; C116 8.34 16.10 16.74; C117 9.24 15.03 16.68; C118 8.77 13.79 16.25; C119 7.46 13.61 15.85; H120 4.91 13.59 15.33; H121 4.57 15.22 15.71; H122 6.31 16.75 16.48; H123 8.68 17.07 17.09; H124 10.26 15.16 17.00; H125 9.44 12.93 16.25; H126 7.11 12.64 15.51", "saddle 1": "O57 5.23 11.08 11.71; O78 3.73 12.96 12.46; Si81 5.08 12.19 12.98; O85 6.49 12.99 12.74; O105 4.89 10.84 14.12; H109 4.83 9.85 14.02; N113 4.90 13.00 14.74; C114 6.00 13.59 15.37; C115 6.00 14.93 15.77; C116 7.11 15.51 16.36; C117 8.27 14.77 16.55; C118 8.29 13.43 16.16; C119 7.17 12.85 15.58; H120 4.71 11.52 14.93; H121 4.10 13.62 14.76; H122 5.11 15.53 15.60; H123 7.08 16.55 16.66; H124 9.14 15.22 17.02; H125 9.17 12.82 16.34; H126 7.21 11.81 15.28", "saddle 2": "O57 5.28 10.91 11.98; O78 3.94 12.99 12.29; Si81 5.22 12.23 12.97; O85 6.65 12.96 12.74; O105 5.91 10.52 14.51; H109 5.66 9.61 14.27; N113 4.81 12.81 14.60; C114 5.69 13.63 15.33; C115 5.26 14.88 15.79; C116 6.12 15.72 16.48; C117 7.44 15.35 16.71; C118 7.87 14.10 16.27; C119 7.02 13.25 15.59; H120 5.31 10.80 15.21; H121 3.88 13.22 14.59; H122 4.24 15.19 15.60; H123 5.75 16.68 16.84; H124 8.12 16.01 17.25; H125 8.89 13.78 16.49; H126 7.36 12.27 15.26", "the path's end": "O57 5.31 10.96 11.84; O78 3.89 13.10 12.33; Si81 5.18 12.25 12.79; O85 6.51 13.16 12.79; O105 6.34 9.63 15.36; H109 6.07 9.50 16.28; N113 4.94 11.83 14.47; C114 5.15 12.99 15.31; C115 4.12 13.88 15.58; C116 4.38 15.06 16.28; C117 5.67 15.34 16.72; C118 6.70 14.43 16.47; C119 6.44 13.26 15.78; H120 5.89 10.46 15.05; H121 3.99 11.48 14.59; H122 3.12 13.69 15.20; H123 3.58 15.76 16.46; H124 5.87 16.25 17.27; H125 7.70 14.63 16.83; H126 7.23 12.55 15.56"}, "run_times": ["search for the step's paths with the learned potential PET-MAD and D3(BJ) (126 atoms): 5,111 s on 16 vCPUs (AMD EPYC).", "first guesses at the step's saddles with the learned potential PET-MAD and D3(BJ) (126 atoms): 604 s on 16 vCPUs (AMD EPYC).", "searches for saddles and their ends with a learned potential, and not DFT, 3 runs (126 atoms): 44 to 257 s each on one shared H100.", "turning groups about their bonds, with no energies: 2 s on 4 vCPUs (AMD EPYC).", "relaxations with a learned potential, and not DFT, 2 runs (123 to 126 atoms): 34 to 74 s each on one shared H100.", "checks of the proposed structures with the learned potential PET-MAD and D3(BJ), 2 runs (126 atoms): 57 to 352 s each on 8 vCPUs (AMD EPYC, Intel Xeon).", "r²SCAN+rVV10 relaxation in our DFT code, with the learned potential PET-MAD choosing the steps, 11 runs (112 to 126 atoms): 32 to 366 s each on 16 vCPUs (AMD EPYC, Intel Xeon).", "r²SCAN+rVV10 single point in our DFT code, with a search for lower electronic states, 16 runs (112 to 126 atoms): 43 to 147 s each on 16 vCPUs (AMD EPYC, Intel Xeon).", "r²SCAN+rVV10 relaxation of a molecule in our DFT code, with the learned potential PET-MAD choosing the steps, 2 runs (3 to 14 atoms): 31 to 38 s each on 8 vCPUs (AMD EPYC).", "r²SCAN+rVV10 single point of a molecule in our DFT code, with a search for lower electronic states, 2 runs (3 to 14 atoms): 25 to 66 s each on 8 vCPUs (AMD EPYC).", "r²SCAN+rVV10 search for saddles and their ends in our DFT code, with the learned potential PET-MAD choosing the steps (126 atoms): 1,962 s on 16 vCPUs (AMD EPYC).", "search for the lowest product with the learned potential PET-MAD and D3(BJ) (126 atoms): 941 s on 16 vCPUs (AMD EPYC).", "rev-vdW-DF2 single point in our DFT code, with a search for lower electronic states, 2 runs (112 to 123 atoms): 30 to 64 s each on 16 vCPUs (AMD EPYC).", "RPBE single point in our DFT code, with a search for lower electronic states, 2 runs (112 to 123 atoms): 18 to 42 s each on 16 vCPUs (AMD EPYC).", "HSE06-D3(BJ) single point in our DFT code, with a search for lower electronic states, 2 runs (112 to 123 atoms): 13 to 16 s each on one H200.", "ωB97M-V single point in our DFT code, with a search for lower electronic states, 2 runs (112 to 123 atoms): 26 to 32 s each on one H200.", "rev-vdW-DF2 single point of a molecule in our DFT code, with a search for lower electronic states, 2 runs (3 to 14 atoms): 15 to 34 s each on 8 vCPUs (AMD EPYC).", "RPBE single point of a molecule in our DFT code, with a search for lower electronic states, 2 runs (3 to 14 atoms): 12 to 19 s each on 8 vCPUs (AMD EPYC, Intel Xeon).", "HSE06-D3(BJ) single point of a molecule in our DFT code, with a search for lower electronic states, 2 runs (3 to 14 atoms): 15 to 44 s each on 8 vCPUs (AMD EPYC).", "ωB97M-V single point of a molecule in our DFT code, with a search for lower electronic states, 2 runs (3 to 14 atoms): 50 to 121 s each on 8 vCPUs (AMD EPYC).", "rev-vdW-DF2 single points on 5 structures in our DFT code, with a search for lower electronic states (126 atoms): 204 s on 16 vCPUs (AMD EPYC).", "RPBE single points on 5 structures in our DFT code, with a search for lower electronic states (126 atoms): 264 s on 16 vCPUs (AMD EPYC).", "HSE06-D3(BJ) single points on 5 structures in our DFT code, with a search for lower electronic states (126 atoms): 60 s on one H200.", "ωB97M-V single points on 5 structures in our DFT code, with a search for lower electronic states (126 atoms): 113 s on one H200.", "r²SCAN+rVV10 force constants by finite differences in our DFT code, 6 runs (112 to 126 atoms): 441 to 1,724 s each on 16 vCPUs (AMD EPYC, Intel Xeon).", "r²SCAN+rVV10 force constants by finite differences in our DFT code, 2 runs (3 to 14 atoms): 50 to 548 s each on 8 vCPUs (AMD EPYC, Intel Xeon).", "single points of a molecule or a capped cluster in HSE06-D3(BJ), ωB97M-V, r²SCAN+rVV10, in a triple-zeta basis, in our DFT code, 8 runs (3 to 23 atoms): 5 to 28 s each on 8 vCPUs (AMD EPYC).", "CCSD(T) of a molecule or a capped cluster in a triple-zeta basis, with MP2 in a quadruple-zeta one, in our DFT code, 2 runs (3 to 9 atoms): 6 to 39 s each on 8 vCPUs (AMD EPYC).", "CCSD(T) of a molecule or a capped cluster in a triple-zeta basis, with MP2 in a quadruple-zeta one, in our DFT code (14 atoms): 62 s on 16 vCPUs (Intel Xeon).", "CCSD(T) of a molecule or a capped cluster in a triple-zeta basis, with MP2 in a quadruple-zeta one, in our DFT code, 5 runs (20 to 23 atoms): 71 to 132 s each on 32 vCPUs (AMD EPYC)."]}